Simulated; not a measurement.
{"title": "Ligand's substitution by a radical, on α-cristobalite SiO₂(101) with 4.9 single silanols per nm²: first AlCl₃ monomer binds at O–H and loses Cl as HCl; and in this step the radical OH replaces the grafted group's Cl, which leaves as a radical", "sort": "ligand's substitution by a radical", "process": "Steps of this sort occur in a plasma's half-cycle of atomic layer deposition. These molecules and this surface are one of many combinations that were calculated for comparison, and need not be a working process.", "equation": "O–AlCl₂* + OH → O–AlCl(OH)* + Cl", "notation": "A star marks what is bound to the surface. The atoms before a grafted atom count the surface's hydrogens that its ligands have taken, and it may be bonded to more.", "surface": "α-cristobalite SiO₂(101) with 4.9 single silanols per nm², carrying the product of O–H* + AlCl₃ → O–AlCl₂* + HCl. Its Al atom is bonded to one O and one OH of the face's own", "molecules": ["AlCl₃, aluminium trichloride", "OH, hydroxyl radical"], "series": [{"series": "on several surfaces: first AlCl₃ monomer binds at X–H and loses Cl as HCl; and in this step the radical OH replaces the grafted group's Cl, which leaves as a radical", "what_changes": "the surface", "here": "α-cristobalite SiO₂(101) with 4.9 single silanols per nm²"}, {"series": "on α-cristobalite SiO₂(101) with 4.9 single silanols per nm²: first MCl₃ binds at O–H and loses Cl as HCl; and in this step the radical OH replaces the grafted group's Cl, which leaves as a radical", "what_changes": "the central atom M", "here": "Al"}, {"series": "on α-cristobalite SiO₂(101) with 4.9 single silanols per nm²: first AlL₃ binds at O–H and loses L as HL; and in this step the radical OH replaces the grafted group's L, which leaves as a radical", "what_changes": "the ligand L", "here": "Cl"}, {"series": "on α-cristobalite SiO₂(101) with 4.9 single silanols per nm²: first AlCl₃ monomer binds at O–H and loses Cl as HCl; and in this step the radical R replaces the grafted group's Cl, which leaves as a radical", "what_changes": "the radical R", "here": "OH"}], "method": {"slab": "The slab was cut from the bulk crystal, with two sheets of tetrahedra. Its lowest layers are held at the bulk's places, and their cut bonds are capped with H. Its top was annealed with the learned potential PET-MAD-S 1.6, and r²SCAN+rVV10 then chose among several forms. The cell has r²SCAN+rVV10's own lattice constants. For this record DFT relaxed all but the 40 held atoms of the slab's 114 (AlSi₃₂H₁₅O₆₄Cl₂), in a periodic cell of 12.86 by 12.86 Å at 99° (1.63 nm²) that is 25 Å high. Any DFT that went into making the slab beforehand, as for its lattice constants, was done in our DFT code, another plane-wave PAW code.", "dft": "Plane-wave PAW DFT in VASP 6.6.1, with a cutoff of 500 eV, the Γ point alone, Gaussian smearing of 0.01 eV and a dipole correction. Each gas is one molecule in a box, at the same cutoff. The PAW datasets are VASP's Al, Cl_h, H_GW, O_GW_new and Si, whose projectors are applied in real space on slabs. Structures were converged on r²SCAN+rVV10's own forces, to 0.03 eV/Å unless a doubt says otherwise, by our optimiser, in which a learned potential only chooses the next point. Each energy is then a single point from a fresh start, with its total moment held at a whole number. Where a closed shell on a slab had orbitals that polarise easily, or a narrow gap, a start with opposed moments was tried too, and a triplet if that won, if the gap was narrow or, in r²SCAN+rVV10, if one atom had filled and empty levels close together. A molecule with a small gap was tried at other total moments. Other methods began from r²SCAN+rVV10's moments, and on a slab kept an open shell's total. The lowest state is given, and that search can miss a lower one. The values in HSE06-D3(BJ), rev-vdW-DF2 and RPBE are such single points on r²SCAN+rVV10's structures, and not those methods' own minima or saddles. RPBE has no dispersion term, so can put a state that dispersion binds, as it does a large adsorbed molecule, far too high. Short launches in RPBE start each run, seed its spins, and print the charges of r²SCAN+rVV10's orbitals, which they then hold still. Their energies and forces, of which VASP can warn, aren't used.", "search": "Paths were searched with the potential PET-MAD (PET-MAD-S 1.6, learned from r²SCAN without spin), with D3(BJ) added. From 2 choices of reacting atoms it relaxed 160 poses with the bonds half made, tried to climb from 32 of them to saddles, and drove the bonds from 20 other starts, and found 16 paths, repeats included. One of the lowest paths was then tried in DFT. Each saddle has a negative curvature in DFT, and was followed down on both sides. A lower path, or another reaction altogether, may exist. Any barrier between the gas and the path's start wasn't searched for in DFT.", "zero_point_terms": "They are harmonic, from the vibrations of 8 atoms at and around the reacting bonds, with all the others held. Each is for r²SCAN+rVV10's own states, and needn't suit a method whose value is between others. DFT's are from central differences of 0.03 Å, which soften the turning of an X–H, so that a free H₂'s or HF's reads up to about 200i cm⁻¹. "}, "known_errors": ["This sort of step hasn't been checked against measurements. Where 17 of our saddles' energies from the gas were set against experiments, mostly for small molecules on silicon and metals, r²SCAN+rVV10 was off by 0.38 eV on average (70% of their mean size), and too low in 16. On the same structures the error was 0.30 eV (55%) in rev-vdW-DF2, 0.28 eV (51%) in RPBE. These checks, and any counts of repeated searches, are from calculations in our DFT code, another code. On our DFT code's structures for 81 cases, VASP's barriers and energies differed from that code's by a mean 0.016 eV in r²SCAN+rVV10 (1.4% of their mean size), by 0.009 eV or less in HSE06-D3(BJ) and RPBE (under 1%), and by 0.031 eV in rev-vdW-DF2 (3%). In the 38 quickest of 64 cases that were repeated whole, r²SCAN+rVV10's values differed by a median 0.013 eV (1%). But three of those searches ended with another path or site, and had values up to fourfold, or 1.5 eV, apart.", "In 97 random steps of this kind, searched with one potential, a second search with twice the tries found a path more than 0.1 eV lower, or one with no barrier, in 16, where barriers averaged 0.9 eV. Three slower ones hadn't ended, and neither search can find a mechanism that wasn't among its routes.", "In our DFT code, a finer k-mesh moved barriers and reaction energies by under 0.01 eV on average (under 1%), and by 0.17 eV at most.", "Energies are electronic ones, extrapolated to no smearing, with no zero-point, thermal or entropy terms and no spin–orbit coupling. They hold for this slab and coverage, and the slab's size wasn't varied for this case."], "doubts": ["Some of these results are doubtful; see the notes after them."], "reacting_bonds": {"site_and_mechanism": "at the grafted Al", "bonds_to_form": ["Al112–O115"], "bonds_to_break": ["Al112–Cl114"]}, "outcome": "One saddle was found on the path. The path's largest rise is from the adsorbed complex to the products apart.", "values": [{"quantity": "barrier", "definition": "The energy of the saddle less that of the adsorbed complex. The path itself starts 0.15 eV above the latter, and no barrier between those two was calculated.", "eV": {"r²SCAN+rVV10": 0.22, "HSE06-D3(BJ)": 0.28, "rev-vdW-DF2": 0.26, "RPBE": 0.36}, "agreement": "The slab's 3 methods with dispersion span 0.06 eV, or 27% of r²SCAN+rVV10's value.", "zero_point_term_to_add_eV": {"r²SCAN+rVV10": -0.01}}, {"quantity": "saddle's energy from the gas", "definition": "The energy of the saddle less that of the reactants apart. It's negative where the saddle lies below the gas's level.", "eV": {"r²SCAN+rVV10": -0.89, "HSE06-D3(BJ)": -0.69, "rev-vdW-DF2": -1.1, "RPBE": -0.61}, "agreement": "The slab's 3 methods with dispersion agree on the sign, and span 0.41 eV, or 46% of r²SCAN+rVV10's value. RPBE, without dispersion, has the same sign as r²SCAN+rVV10.", "zero_point_term_to_add_eV": {"r²SCAN+rVV10": 0.12}}, {"quantity": "reverse barrier", "definition": "The energy of the saddle less that of the path's end.", "eV": {"r²SCAN+rVV10": 0.16, "HSE06-D3(BJ)": 0.21, "rev-vdW-DF2": 0.14, "RPBE": 0.17}, "agreement": "The slab's 3 methods with dispersion span 0.07 eV, or 44% of r²SCAN+rVV10's value.", "zero_point_term_to_add_eV": {"r²SCAN+rVV10": -0.01}}, {"quantity": "largest rise", "definition": "Each method's own largest rise from one state to a later one, between the reactants and the products, among the states that it calculated. In r²SCAN+rVV10 it's from the adsorbed complex to the products apart.", "eV": {"r²SCAN+rVV10": 0.55, "HSE06-D3(BJ)": 0.44, "rev-vdW-DF2": 0.66, "RPBE": 0.36}, "agreement": "The slab's 3 methods with dispersion span 0.22 eV, or 40% of r²SCAN+rVV10's value.", "zero_point_term_to_add_eV": {"r²SCAN+rVV10": -0.02}}, {"quantity": "adsorption energy, with the surface already a radical", "definition": "The energy of the adsorbed complex less that of the reactants apart. In that state the surface already has unpaired spins, so the gas isn't merely adsorbed. Only places near the reacting sites were searched.", "eV": {"r²SCAN+rVV10": -1.11, "HSE06-D3(BJ)": -0.96, "rev-vdW-DF2": -1.37, "RPBE": -0.96}, "agreement": "The slab's 3 methods with dispersion agree on the sign, and span 0.41 eV, or 37% of r²SCAN+rVV10's value. RPBE, without dispersion, has the same sign as r²SCAN+rVV10.", "zero_point_term_to_add_eV": {"r²SCAN+rVV10": 0.13}}, {"quantity": "reaction energy", "definition": "The energy of the products apart less that of the reactants apart. It's negative where the step releases energy. The surface after was relaxed from this path's end, and may not be in its lowest form.", "eV": {"r²SCAN+rVV10": -0.56, "HSE06-D3(BJ)": -0.52, "rev-vdW-DF2": -0.7, "RPBE": -0.64}, "agreement": "The slab's 3 methods with dispersion agree on the sign, and span 0.18 eV, or 32% of r²SCAN+rVV10's value. RPBE, without dispersion, has the same sign as r²SCAN+rVV10.", "zero_point_term_to_add_eV": {"r²SCAN+rVV10": 0.11}}, {"quantity": "reaction energy before anything leaves", "definition": "The energy of the path's end less that of the reactants apart.", "eV": {"r²SCAN+rVV10": -1.06, "HSE06-D3(BJ)": -0.9, "rev-vdW-DF2": -1.24, "RPBE": -0.77}, "agreement": "The slab's 3 methods with dispersion agree on the sign, and span 0.34 eV, or 32% of r²SCAN+rVV10's value. RPBE, without dispersion, has the same sign as r²SCAN+rVV10.", "zero_point_term_to_add_eV": {"r²SCAN+rVV10": 0.13}}, {"quantity": "desorption energy of what leaves", "definition": "The energy of the products apart less that of the path's end. It includes the surface's relaxation afterwards, and no barrier to it was searched for.", "eV": {"r²SCAN+rVV10": 0.49, "HSE06-D3(BJ)": 0.37, "rev-vdW-DF2": 0.54, "RPBE": 0.13}, "agreement": "The slab's 3 methods with dispersion agree on the sign, and span 0.17 eV, or 35% of r²SCAN+rVV10's value. RPBE, without dispersion, has the same sign as r²SCAN+rVV10.", "zero_point_term_to_add_eV": {"r²SCAN+rVV10": -0.02}}], "rate_constants": {"about": "log₁₀ of rates in s⁻¹ over one saddle at one site, by harmonic transition-state theory. Each takes its method's energies, and r²SCAN+rVV10's quantum vibrations of the atoms that the zero-point terms cover, with those under 50 cm⁻¹ raised to that. The spread is that of the methods with dispersion. It isn't the whole error, since tunnelling, other paths, anharmonic motion and the other atoms' entropy are left out. None is given where a barrier is too low for the theory, or from a molecule that the method binds by under 3kT. They haven't been checked against measurements, and aren't rates of growth or etching.", "tables": [{"of": "From the adsorbed complex over the saddle. The molecule can desorb instead, so this doesn't rank gases by how readily they react. The products lie above this saddle, so the whole step can be far slower.", "rates": [{"celsius": 100, "log10_per_second": {"r²SCAN+rVV10": 9.6, "HSE06-D3(BJ)": 8.8, "rev-vdW-DF2": 9.0, "RPBE": 7.7}, "spread_in_decades": 0.8}, {"celsius": 200, "log10_per_second": {"r²SCAN+rVV10": 10.2, "HSE06-D3(BJ)": 9.6, "rev-vdW-DF2": 9.7, "RPBE": 8.7}, "spread_in_decades": 0.6}, {"celsius": 300, "log10_per_second": {"r²SCAN+rVV10": 10.5, "HSE06-D3(BJ)": 10.1, "rev-vdW-DF2": 10.2, "RPBE": 9.3}, "spread_in_decades": 0.4}, {"celsius": 400, "log10_per_second": {"r²SCAN+rVV10": 10.8, "HSE06-D3(BJ)": 10.4, "rev-vdW-DF2": 10.5, "RPBE": 9.8}, "spread_in_decades": 0.4}]}, {"of": "Backwards from the path's end over the saddle. The molecule can desorb instead, so this doesn't rank gases by how readily they react.", "rates": [{"celsius": 100, "log10_per_second": {"r²SCAN+rVV10": 9.9, "HSE06-D3(BJ)": 9.3, "rev-vdW-DF2": 10.3, "RPBE": 9.9}, "spread_in_decades": 1.0}, {"celsius": 200, "log10_per_second": {"r²SCAN+rVV10": 10.4, "HSE06-D3(BJ)": 9.9, "rev-vdW-DF2": 10.6, "RPBE": null}, "spread_in_decades": 0.7}, {"celsius": 300, "log10_per_second": {"r²SCAN+rVV10": 10.7, "HSE06-D3(BJ)": 10.2, "rev-vdW-DF2": 10.9, "RPBE": null}, "spread_in_decades": 0.7}, {"celsius": 400, "log10_per_second": {"r²SCAN+rVV10": 10.9, "HSE06-D3(BJ)": 10.5, "rev-vdW-DF2": 11.0, "RPBE": null}, "spread_in_decades": 0.5}]}]}, "notes": ["A separate search over sites and conformers found no product of this equation alone that lies more than 0.05 eV below this path's.", "HSE06-D3(BJ)'s exact exchange is on VASP's coarser grid (PRECFOCK = Fast). "], "states": {"about": "All of these are r²SCAN+rVV10's, unless a key names another method. An atom's number is its place in the cell, and a bonded neighbour is any atom within about 1.3 times the sum of the covalent radii, which at a saddle can be a mere contact. Energies count from the surface before the step, with any arriving gas far away. An imaginary wavenumber is from DFT's curvature along a direction that the optimiser's model gave, so its size is roughly a lower limit. Stiff vibrations are the harmonic ones above 1300 cm⁻¹, of the atoms around the reacting bonds alone. An atom's moment is that within its Voronoi cell. A slab's gap and edges are those of the whole thin slab at its k-points, surface states and underside included, so they aren't the material's own. Where a molecule has no bound empty level, its LUMO is a state of its box. The dipole is the whole cell's, and is positive where its positive end is on top. Bader's charges are from VASP's smooth valence density, in basins that critic2 found, and in tests lay up to 0.23 e from those of our DFT code (about 6% of Si's, and 10% of H's). ", "in_order": [{"state": "the surface before the step", "is": "a minimum", "lengths_Å": {"Al112–Cl114": 2.12}, "stiff_vibrations_per_cm": [3452], "bonded_neighbours_Å": {"Al112": "O98 1.71, O105 1.91, Cl114 2.12, Cl113 2.12", "Cl114": "Al112 2.12"}, "bader_charges_e": {"Al112": 2.44, "Cl114": -0.79}, "gap_eV": {"r²SCAN+rVV10": 6.41, "HSE06-D3(BJ)": 7.32}, "band_edges_from_the_vacuum_eV": {"r²SCAN+rVV10": {"highest_filled": -8.35, "lowest_empty": -1.95}, "HSE06-D3(BJ)": {"highest_filled": -9.05, "lowest_empty": -1.73}}, "dipole_e_Å": -0.44}, {"state": "the arriving gas", "is": "a molecule of HO", "stiff_vibrations_per_cm": [3693], "bonded_neighbours_Å": {"O115": "H116 0.97"}, "bader_charges_e": {"O115": -0.61}, "moments_muB": {"molecule": 1.0, "O115": 0.95}, "homo_lumo_gap_eV": {"r²SCAN+rVV10": 2.33, "HSE06-D3(BJ)": 4.09}}, {"state": "the adsorbed complex", "is": "a minimum off the path, the lowest that was found with the gas whole, which may lie at another site", "energy_eV": -1.11, "lengths_Å": {"O115–Al112": 1.74, "O115–H101": 1.72}, "stiff_vibrations_per_cm": [3652, 3859], "bonded_neighbours_Å": {"H101": "O97 0.99", "Al112": "O98 1.71, O115 1.74, O105 1.98, Cl114 2.26, Cl113 2.41", "O115": "H116 0.96, Al112 1.74"}, "bader_charges_e": {"H101": 0.69, "Al112": 2.48, "O115": -1.43, "sum over the atoms from the gas": -0.79}, "moments_muB": {"cell": 1.0, "Cl113": 0.58, "Cl114": 0.43}, "gap_eV": {"r²SCAN+rVV10": 1.61, "HSE06-D3(BJ)": 2.76}, "dipole_e_Å": 0.01}, {"state": "the path's start", "is": "a minimum", "energy_eV": -0.96, "lengths_Å": {"Al112–O115": 1.87, "Al112–Cl114": 2.3}}, {"state": "the saddle", "is": "a saddle", "energy_eV": -0.89, "lengths_Å": {"Al112–O115": 1.79, "Al112–Cl114": 2.7}, "angles_deg": {"Cl114–Al112–O115": 59}, "stiff_vibrations_per_cm": [3400, 3778], "bonded_neighbours_Å": {"Al112": "O98 1.71, O115 1.79, O105 1.92, Cl113 2.16, Cl114 2.70", "Cl114": "Al112 2.70", "O115": "H116 0.97, Al112 1.79"}, "bader_charges_e": {"Al112": 2.48, "Cl114": -0.34, "O115": -1.17}, "moments_muB": {"cell": 1.0, "Cl114": 0.56, "O115": 0.43}, "gap_eV": {"r²SCAN+rVV10": 2.02, "HSE06-D3(BJ)": 3.23}, "dipole_e_Å": -0.06}, {"state": "the path's end", "is": "a minimum", "energy_eV": -1.06, "lengths_Å": {"Al112–O115": 1.76, "Al112–Cl114": 3.55}, "stiff_vibrations_per_cm": [3541, 3820], "bonded_neighbours_Å": {"Al112": "O98 1.70, O115 1.76, O105 1.89, Cl113 2.12", "Cl114": "none", "O115": "H116 0.96, Al112 1.76"}, "bader_charges_e": {"Al112": 2.47, "Cl114": -0.18, "O115": -1.32}, "moments_muB": {"cell": 1.0, "Cl114": 0.76, "O115": 0.22}, "gap_eV": {"r²SCAN+rVV10": 1.77, "HSE06-D3(BJ)": 2.98}, "dipole_e_Å": -0.14}, {"state": "the surface after the step", "is": "a minimum", "lengths_Å": {"Al112–O115": 1.72}, "stiff_vibrations_per_cm": [3568, 3880], "bonded_neighbours_Å": {"Al112": "O98 1.71, O115 1.72, O105 1.92, Cl113 2.12", "O115": "H116 0.96, Al112 1.72"}, "bader_charges_e": {"Al112": 2.47, "O115": -1.45}, "gap_eV": {"r²SCAN+rVV10": 6.37, "HSE06-D3(BJ)": 7.27}, "band_edges_from_the_vacuum_eV": {"r²SCAN+rVV10": {"highest_filled": -8.04, "lowest_empty": -1.66}, "HSE06-D3(BJ)": {"highest_filled": -8.77, "lowest_empty": -1.49}}, "dipole_e_Å": -0.13}, {"state": "the leaving gas", "is": "an atom of Cl", "bonded_neighbours_Å": {"Cl114": "none"}, "bader_charges_e": {"Cl114": 0.0}, "moments_muB": {"molecule": 1.0, "Cl114": 1.0}}]}, "structures": {"about": "Positions in Å of the reacting groups and the atoms that hold them, with the vacuum along +z. The slab is periodic in its plane, so two bonded atoms may be printed a cell apart. The minima and saddles are r²SCAN+rVV10's.", "the path's start": "O98 1.71 11.25 13.81; O105 4.58 11.36 14.05; Al112 2.87 11.41 15.06; Cl113 3.44 9.63 16.17; Cl114 3.48 13.53 15.69; O115 1.70 12.10 16.35; H116 2.01 11.99 17.26", "the saddle": "O98 1.69 11.27 13.82; O105 4.60 11.32 14.06; Al112 2.93 11.29 15.00; Cl113 3.29 9.41 16.00; Cl114 3.70 13.85 15.40; O115 2.30 12.25 16.37; H116 2.77 12.22 17.21", "the path's end": "O98 1.67 11.23 13.78; O105 4.61 11.44 14.10; Al112 2.90 11.45 14.93; Cl113 3.21 9.88 16.31; Cl114 4.51 14.61 15.22; O115 2.66 13.04 15.63; H116 2.89 13.22 16.55"}, "notes_on_the_results": {"doubts": ["In the adsorbed complex the surface's own atoms have moments of 1.0 μB in all, where they had almost none. So an electron has already passed, or a bond has opened, and any value that counts from that state isn't from the unreacted gas."]}, "run_times": ["search for the lowest product with the learned potential PET-MAD and D3(BJ), 2 runs (116 atoms): 284 to 654 s each on 16 vCPUs (AMD EPYC, Intel Xeon).", "first guesses at the step's saddles with the learned potential PET-MAD and D3(BJ) (116 atoms): 253 s on 16 vCPUs (Intel Xeon).", "relaxations with a learned potential, and not DFT (114 atoms): 23 s on one shared H100.", "checks of the proposed structures with the learned potential PET-MAD and D3(BJ) (116 atoms): 34 s on 8 vCPUs (Intel Xeon).", "r²SCAN+rVV10 relaxation in VASP, with the learned potential PET-MAD choosing the steps, 13 runs (112 to 116 atoms): 284 to 6,007 s each on 32 vCPUs (AMD EPYC, Intel Xeon).", "r²SCAN+rVV10 single point in VASP, after a rough start in RPBE, 16 runs (112 to 116 atoms): 228 to 690 s each on 32 vCPUs (AMD EPYC, Intel Xeon).", "r²SCAN+rVV10 relaxation of a molecule in VASP, with the learned potential PET-MAD choosing the steps, 3 runs (1 to 4 atoms): 78 to 1,090 s each on 8 vCPUs (AMD EPYC).", "r²SCAN+rVV10 single point of a molecule in VASP, after a rough start in RPBE, 3 runs (1 to 4 atoms): 102 to 377 s each on 8 vCPUs (AMD EPYC).", "search for the step's paths with the learned potential PET-MAD and D3(BJ) (116 atoms): 3,864 s on 16 vCPUs (AMD EPYC).", "r²SCAN+rVV10 search for saddles and their ends in VASP, with the learned potential PET-MAD choosing the steps (116 atoms): 7,714 s on 32 vCPUs (Intel Xeon).", "rev-vdW-DF2 single point of a molecule in VASP, after a rough start in RPBE, 2 runs (1 to 2 atoms): 167 to 171 s each on 8 vCPUs (AMD EPYC).", "RPBE single point of a molecule in VASP, after a rough start in RPBE, 2 runs (1 to 2 atoms): 65 to 95 s each on 8 vCPUs (AMD EPYC, Intel Xeon).", "HSE06-D3(BJ) single point of a molecule in VASP, after a rough start in RPBE, 2 runs (1 to 2 atoms): 84 to 87 s each on 8 vCPUs (AMD EPYC, Intel Xeon).", "rev-vdW-DF2 single point in VASP, after a rough start in RPBE, 5 runs (114 to 116 atoms): 209 to 541 s each on 16 vCPUs (AMD EPYC).", "RPBE single point in VASP, after a rough start in RPBE, 5 runs (114 to 116 atoms): 179 to 430 s each on 16 vCPUs (AMD EPYC, Intel Xeon).", "HSE06-D3(BJ) single point in VASP, after a rough start in RPBE, 5 runs (114 to 116 atoms): 570 to 820 s each on 32 vCPUs (AMD EPYC, Intel Xeon).", "r²SCAN+rVV10 force constants by finite differences in VASP, 5 runs (114 to 116 atoms): 3,161 to 8,684 s each on 32 vCPUs (AMD EPYC).", "r²SCAN+rVV10 force constants by finite differences in VASP, 2 runs (1 to 2 atoms): 604 to 963 s each on 8 vCPUs (Intel Xeon)."]}